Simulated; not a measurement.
{"formula": "KGaH4", "space_group": "Pnma", "property": "spin–orbit splittings at the band edges", "method": {"name": "r²SCAN with spin–orbit coupling", "program": "our DFT code", "known_error": "In our tests on 11 semiconductors with no atom heavier than tellurium, r²SCAN's split-off energies were typically 5% under the measured ones (in Carrier and Wei, arXiv:cond-mat/0403409), while its gaps are usually too narrow, and its spin splittings have had only one test against measurement (Sakano et al., arXiv:1205.3005)."}, "notes": ["The bands, and so the gap, were made self-consistent with spin–orbit coupling, with no atom moved.", "The crystal has an inversion, which with time reversal keeps every level twofold, so no band's spins are split.", "Coordinates of k are in the reciprocal axes of the conventional cell.", "The remaining notes are on the crystal's structure and ground state.", "The gap in r²SCAN is typically 20 to 30% too narrow, by our tests."], "values": {"r²SCAN_gap_without_the_coupling_eV": 5.56, "r²SCAN_gap_with_the_coupling_eV": 5.56, "valence_top_at": "near k = (0, 0.33, 0.4)", "conduction_bottom_at": "near k = (0.33, 0, 0)", "valence_spin_splitting_meV": 0, "valence_spin_splitting_coefficient_α_eV_Å": 0, "conduction_spin_splitting_meV": 0, "conduction_spin_splitting_coefficient_α_eV_Å": 0}, "structure": {"cell": {"a": 8.944, "b": 5.511, "c": 7.213}, "sites": [["K", "4c", 0.1793, 0.25, 0.1651], ["Ga", "4c", 0.0668, 0.25, 0.6905], ["H", "4c", 0.1998, 0.25, 0.546], ["H", "4c", 0.4078, 0.25, 0.904], ["H", "8d", 0.0835, 0.0175, 0.8198]], "relaxed_in": "r²SCAN", "starting_structure": "a measured one, of the deuterated compound, from the Crystallography Open Database"}, "ground_state": {"method": "r²SCAN", "program": "our DFT code", "energy_above_hull_meV_per_atom": 0, "magnetic_order": "none"}, "notes_on_the_results": {"notes": ["Without the coupling, neither edge is a threefold level that lies clear of the other bands, so no split-off energy is given.", "The remaining notes are on the crystal's structure and ground state.", "An estimate puts this formula's other structure higher. It rests on a stored DFT result in ABINIT's r²SCAN, shifted by a fit to the scale of our DFT code's r²SCAN. Only the shift depends on a structure that a learned potential relaxed."]}, "run_times": {"this_property": ["Our DFT code, r²SCAN+SOC single point with band energies (24 atoms, 36 k-points, with a search for the band edges over many further k-points): 15 s on 16 vCPUs (AMD EPYC)."]}}